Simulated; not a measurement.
{"formula": "PtBr2", "space_group": "P2_1/c", "property": "relaxed structure and formation energy", "method": {"name": "r²SCAN+rVV10", "program": "our DFT code", "known_error": "On layered crystals in our tests, it missed measured formation enthalpies by 0.08 eV per atom and volumes by 1.9% on average. Its competing phases and elements may have used any of our builds. Put on one zero, their energies agreed within 0.13 meV per atom in nine of ten, but about one magnetic run in fifty ended in another state."}, "notes": ["The values with spin–orbit coupling rest on a further run, with no atom moved. All the others leave it out. In our tests on six compounds, our DFT code and VASP differed by 0.01 eV per atom on average in the coupling's effect on the formation energy.", "The hull is built from a list of measured and predicted phases of these elements, in the same method. Most of those were relaxed by a learned potential and then loosely by DFT, which in a few left the potential's cell as it was.", "In our tests the cohesive energies of 22 transition metals missed by 0.4 eV per atom on average, and a compound carries its elements' errors in proportion.", "A label such as Br1 counts that element's sites, in the structure's order.", "The formation energy is relative to fcc Pt and solid Br₂.", "In our tests on compounds of Rh, Ir, Pd, Pt or Au with oxygen or a halogen, the gap in r²SCAN+rVV10 was typically 30 to 50% narrower than HSE06's, which may itself be too wide.", "With spin–orbit coupling a gap in r²SCAN+rVV10 is usually too narrow, so it needn't be nearer the real one than the gap without."], "structure": {"cell": {"a": 5.974, "b": 8.403, "c": 6.507, "beta": 99.86}, "sites": [["Pt", "4e", 0.2414, 0.1271, 0.4874], ["Br", "4e", 0.0108, 0.5686, 0.7642], ["Br", "4e", 0.4681, 0.1803, 0.2169]], "relaxed_in": "r²SCAN+rVV10", "before_relaxation": {"source": "a calculated one from the Alexandria database", "space_group": "P2_1/c", "cell": {"a": 6.46, "b": 8.917, "c": 6.683, "beta": 99.93}, "sites": [["Pt", "4e", 0.2148, 0.1314, 0.4903], ["Br", "4e", 0.0114, 0.5573, 0.7666], ["Br", "4e", 0.425, 0.1926, 0.228]]}}, "values": {"formation_energy_eV_per_atom": -0.26, "energy_above_hull_meV_per_atom": 34, "cohesive_energy_eV_per_atom": 3.29, "band_gap_eV": 1.59, "gap_is_direct": false, "least_direct_gap_eV": 1.69, "density_g_per_cm3": 7.32, "volume_Å3_per_atom": 26.82, "magnetic_order": "none", "formation_energy_with_spin_orbit_eV_per_atom": -0.232, "band_gap_with_spin_orbit_eV": 1.48, "least_direct_gap_with_spin_orbit_eV": 1.57, "dimensions_of_bonding": 2, "is_polar": false, "nearest_neighbours_Å": {"Pt–Br": 2.44}, "neighbours": {"Pt": "5 Br (2 at 2.44, 2 at 2.45 and 1 at 3.26 Å) [PtBr₄ square, angles 85 to 94°; 1 more Br at 3.50 Å]", "Br1": "3 Pt (1 at 2.44, 1 at 2.45 and 1 at 3.26 Å, the nearest two 95° apart)", "Br2": "2 Pt at 2.44 and 2.45 Å (104° apart)"}, "shortest_distances_of_other_pairs_Å": {"Pt–Pt": 3.62}, "lowest_mixture_of_other_formulas": [{"formula": "PtBr3", "space_group": "R-3", "share_of_atoms": 0.667, "formation_energy_eV_per_atom": -0.322, "structure_is_from": "the Materials Project"}, {"formula": "PtBr", "space_group": "R-3m", "share_of_atoms": 0.333, "formation_energy_eV_per_atom": -0.238, "structure_is_from": "Alexandria"}], "energy_above_that_mixture_meV_per_atom": 34}, "measured": ["Measured on PtBr2 (phase not stated): cohesive energy 2.96 eV per atom (heats of formation).", "Measured on PtBr2 (phase not stated): density 6.65 g/cm³ (298 K).", "Measured on PtBr2 (phase not stated): formation enthalpy -82 kJ/mol, or -0.283 eV/atom (298 K).", "Measured on PtBr2 (phase not stated): formation enthalpy -82 kJ/mol (298 K)."], "notes_on_the_results": {"notes": ["DFT reaches this structure both by itself and after a learned potential has taken the relaxation's first steps. No distortion of lower symmetry was looked for, except any that an order of spins or orbitals brings, so the crystal may be unstable against one.", "Through its 5 Br, Pt shares edges with 3 Pt, and corners with 2 Pt (Pt–Br–Pt 170°).", "The strongest bonds, judged by their lengths, form layers, and the shortest contact between those is Pt–Br at 3.50 Å.", "Another structure of this formula, one built by analogy with a form of PtCl₂, in space group R-3m, lies 2 meV per atom below the crystal, which counts as a tie, and has nearly the same volume.", "No moments survive from a start with parallel spins.", "The band gap is indirect, from a point near k = (0.49, 0.4, 0.01) to a point near k = (0.07, 0, 0.4). The least direct gap lies at a point near k = (0.09, 0.19, −0.44). Here k is in the reciprocal axes of the conventional cell."]}, "run_times": {"relaxation_and_ground_state": ["The learned potential PET-MAD, first guess at the structure, which DFT may not use (12 atoms): 16 s on 4 vCPUs (AMD EPYC).", "Our DFT code, r²SCAN+rVV10 single point, 3 runs (12 atoms): from 8 s (20 k-points) to 26 s (36 k-points, spin-polarised) on 4 vCPUs (Intel Xeon), summing to 59 s.", "Our DFT code, r²SCAN+rVV10 relaxation, 5 runs (12 atoms): from 6 s (36 k-points, 2 steps) to 11 s (120 k-points, 2 steps) on 16 vCPUs, summing to 39 s.", "Our DFT code, r²SCAN+rVV10 relaxation (12 atoms, 16 k-points, 8 steps): 24 s on 4 vCPUs (Intel Xeon).", "Our DFT code, r²SCAN+rVV10 single point with band energies, 3 runs (12 atoms, 36 k-points): from 5 s (bands at 64 k-points) to 15 s (bands at 88 k-points) on 16 vCPUs, summing to 34 s.", "Our DFT code, r²SCAN+rVV10 single point with band energies (12 atoms, 36 k-points, bands at 15 k-points): 14 s on 4 vCPUs (Intel Xeon).", "Our DFT code, r²SCAN+rVV10+SOC single point with band energies, 2 runs (12 atoms, 20 k-points): 16 s (bands at 16 k-points) and 17 s (with a search for the band edges over many further k-points) on 16 vCPUs (Intel Xeon).", "Together these used 36 vCPU-minutes."]}}